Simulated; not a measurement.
{"material": "amorphous SiO₂/largely crystalline HfO₂ with an oxide layer of 75% Lu and 25% Be", "family": "dipole layers between amorphous silica and largely crystalline hafnia", "design": {"dopant": "Lu", "codopant": "Be", "share": 25}, "added_cations_1e14_per_cm2": {"Be": 1.81, "Lu": 5.44}, "method": "Learned potentials made this structure. NEP89 quenched the two films, and PET-MAD relaxed them, and then, with every mass set to 25 u, melted the middle of the stack at 5000 K, held it at 3200 K for 4.5 ps, cooled it to 1400 K in 9 ps and then to 100 K, and relaxed it. r²SCAN in our DFT code at 500 eV (PAW, Γ point, dipole correction) then relaxed it for up to 12 steps, towards 0.12 eV/Å. Atoms tagged 0 stayed where the potentials put them, and those tagged 2 moved as one body. The undoped stacks' and crystalline oxides' values were calculated beforehand in our DFT code, with the same PAW files. A threshold shift is the vacuum step of a blank, which is the same stack with a layer of HfO₂, less this stack's.", "check_against_measurements": {"summary": "This method missed its check against measured shifts twice. At first, against the stack with no layer, only three of La, Al, Y, Mg and Sc had the right sign, where four were asked. The blank was brought in after that, and Ti, Ta, Sr and three lanthanides were tried, the last with Y standing in for them in the melt. Differences between layers were then 0.32 V off (root mean square), where 0.25 was allowed and predicting no change gives 0.44. Against the blank, ten of the 11 shifts were too negative, and two of the three measured as positive weren't reproduced. The most negative shift was about twice the largest reported for it, and for the four new elements with negative measured shifts, differences were no better than predicting none. So the check supports a large change's direction, and not its size. Most measured doses are unknown, and two values are inferred from abstracts. The other elements, and the gap, thickness and energy, are unchecked.", "properties": {"threshold shift": {"bar": "missed, with differences between layers 0.32 V off, where 0.25 was allowed and predicting no change gives 0.44, and two of three measured positive shifts not reproduced", "least_change_taken_as_resolved": "0.75 V"}}}, "limits": "There is no silicon channel, gate metal or fixed charge, and the layer was put at the interface by hand. The potentials have no explicit long-range electrostatics. PET-MAD's energies favour large dipoles more than r²SCAN's do, so it probably exaggerates differences between layers. The slab's free faces can set its gap. The melt's height is fixed by an assumed volume for each oxide, which the added thickness mostly repeats.", "zero_of_the_shifts": "The blank only adds HfO₂ to HfO₂, which should shift nothing, yet its vacuum step lies 0.26 ± 0.05 V from that of the stack with no layer, for an unknown cause. So the zero of these shifts is unsure by about that much, and those from the blank were mostly more negative than the measured ones. This layer's mean shift is negative from the blank and positive from the stack with no layer, so the calculation doesn't show which way it moves a threshold.", "cells": 128, "threshold_shift_V": {"mean": -0.246, "standard_error": 0.077}, "added_thickness_angstrom": {"mean": 2.124, "standard_error": 0.023}, "slab_gap_r2SCAN_plus_HSE06_opening_eV": {"mean": 5.041, "standard_error": 0.039}, "energy_per_cation_from_crystalline_oxide_eV": {"mean": 0.248, "standard_error": 0.033}, "single_cells_shifts_V": [0.13, -1.71, -0.07, 0.1, 1.65, 0.88, -0.38, -1.31, -0.23, 0.58, -0.31, -0.73, -0.01, -1.8, 0.72, 1.13, -0.68, -1.31, -0.35, 0.36, -0.03, 0.85, 0.44, 0.42, 0.88, 1.2, -0.98, -1.16, -0.21, 0.25, 2.05, -1.78, -1.27, -1.12, 1.87, 0.09, -0.11, -0.2, -1.29, -1.68, 0.06, 0.15, -0.5, -0.92, -0.35, 0.18, 1.08, 0.08, -0.18, 0.4, -0.73, -1.73, -0.31, -1.09, 1.44, -1.31, -1.74, -0.69, 0.53, 0.2, -0.62, -1.59, 0.07, -0.96, -1.58, 0.27, 0.76, 0.03, 0.07, -1.74, -0.45, 0.66, 0.4, 0.53, -0.28, -0.82, -0.9, -1.15, -1.21, -0.19, -0.53, -0.12, -0.86, -0.92, 0.38, -1.78, -0.95, 0.07, -0.56, -0.11, 0.81, 0.37, 0.88, -0.29, -1.56, -0.28, -0.25, -0.11, -1.09, -1.24, -0.97, -0.74, 1.34, -0.82, 1.12, -0.17, -0.72, 0.05, -0.28, -1.38, -1.08, -0.93, 0.69, 0.18, 0.35, -0.58, 0.26, -0.38, -1.24, 0.72, -0.85, -0.21, 2.05, -0.31, -0.03, 0.57, -0.56, -0.15], "report": "Means over 128 cells, each ± its standard error. Learned potentials melted, quenched and relaxed them, and r²SCAN relaxed their middles further.\nThreshold shift from the blank: −0.25 ± 0.08 V. Single cells scatter by 0.87 V, with quartiles of −0.92, −0.22 and +0.29 V.\nThat is a dipole of −0.09 ± 0.03 D for each added cation, counted positive where the hafnia's side is positive.\nFrom the stack with no layer, the shift would be +0.02 ± 0.08 V. The check against measurements didn't settle which zero is better. The two zeros give opposite signs here.\nFormal ionic charges on the same atoms, with no electronic screening, would give −0.22 ± 0.32 V from the blank.\nIn 4 of the cells, HSE06 at fixed atoms moves the shift by −0.01 ± 0.02 V. That isn't included.\nNo measured shift was compared for Be.\nNo measured shift was compared for Lu.\nBe: effective coordination number 3.2, with Be–O bonds of 1.58 Å. Of its oxygens, 44% also bind Si and 54% Hf. Its depths have a standard deviation of 2.2 Å.\nLu: effective coordination number 5.1, with Lu–O bonds of 2.20 Å. Of its oxygens, 50% also bind Si and 59% Hf. Its depths have a standard deviation of 2.0 Å.\nAgainst the stack with no layer, Si–O–Si bridges change by −3.7 ± 0.2 a cell, and oxygens on just one Si by +7.4 ± 0.5. Against the blank, whose HfO₂ itself opens about two bridges, they change by −1.6 ± 0.2 and +3.3 ± 0.4.\nThickness added to the stack with no layer: +2.12 ± 0.02 Å. The melt was held 2.17 Å taller, by an assumed 29.9 Å³ for each added cation with its oxygen, so this thickness mostly repeats an input.\nGap of the whole slab: 5.04 ± 0.04 eV, against 5.09 in the blank. It is r²SCAN's mean of 3.96 eV, plus the 1.08 eV that HSE06 adds in 4 of the cells.\nIn r²SCAN the highest filled state lies 92% on O, with 30% in the two unmelted outer layers. In r²SCAN the lowest empty state lies 47% on Hf, 46% on O, with 62% in the two unmelted outer layers. A state's shares are as our DFT code divides it among the atoms, and another division would give other shares.\nEnergy to take in a cation from BeO (space group 186, relaxed in r²SCAN in VASP) and Lu₂O₃ (space group 206, relaxed in r²SCAN in VASP): +0.25 ± 0.03 eV. It includes what the fast quench leaves in the glass.\nr²SCAN's root mean square force on the melted atoms was 0.19 eV/Å before it relaxed them. The largest force left in a cell has a median of 0.10 eV/Å, and is at most 1.46.", "run_times": ["melt and quench of 2 cells with the learned potential PET-MAD, 64 runs (163 atoms): 2,660 to 5,688 s each on 4 vCPUs (AMD EPYC, Intel Xeon).", "r²SCAN relaxation in our DFT code, 128 runs (163 atoms): 134 to 571 s each on 16 vCPUs (AMD EPYC, Intel Xeon).", "HSE06 single point in our DFT code, 4 runs (163 atoms): 427 to 854 s each on 16 vCPUs (AMD EPYC, Intel Xeon)."]}